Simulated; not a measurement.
{"formula": "Ag15Al4Sn", "space_group": "P4/mmm", "property": "relaxed structure and formation energy", "method": {"name": "r²SCAN", "program": "dft", "known_error": "On alloys and other crystals with few anions or none in our tests, it missed measured formation enthalpies by 0.05 eV per atom and volumes by 1.5% on average. Its competing phases and elements may have used any of our builds. Put on one zero, their energies agreed within 0.13 meV per atom in nine of ten, but about one magnetic run in fifty ended in another state."}, "notes": ["A learned potential took the relaxation's first steps, and DFT finished it. No distortion of lower symmetry was looked for, except any that an order of spins or orbitals brings, so the crystal may be unstable against one.", "The values with spin–orbit coupling rest on a further run, with no atom moved. All the others leave it out.", "The hull is built from a list of measured and predicted phases of these elements, in the same method. Most of those were relaxed by a learned potential and then loosely by DFT, which in a few left the potential's cell as it was.", "In our tests the cohesive energies of 22 transition metals missed by 0.4 eV per atom on average, and a compound carries its elements' errors in proportion.", "The states at the Fermi level are averaged over about 0.1 eV.", "A label such as Ag1 counts that element's sites, in the structure's order.", "The formation energy is relative to fcc Ag, fcc Al and grey Sn.", "Our list of phases has no other structure of this formula, so none was compared.", "r²SCAN puts grey tin, the reference for Sn, about 0.1 eV per atom too far below white tin, the metal (against the real difference in Mehl et al., arXiv:2010.07168). So a metal's formation energy can be about 0.1 eV too high for each Sn atom, as our fit to measured intermetallics also finds, with a wide scatter. That changes its energy above the hull only where elemental Sn is a competing phase."], "structure": {"cell": {"a": 4.112, "c": 20.241}, "sites": [["Ag", "1a", 0, 0, 0], ["Ag", "2e", 0, 0.5, 0.5], ["Ag", "2g", 0, 0, 0.2068], ["Ag", "2g", 0, 0, 0.4022], ["Ag", "4i", 0, 0.5, 0.1091], ["Ag", "4i", 0, 0.5, 0.3047], ["Al", "2h", 0.5, 0.5, 0.206], ["Al", "2h", 0.5, 0.5, 0.4025], ["Sn", "1c", 0.5, 0.5, 0]], "relaxed_in": "r²SCAN", "before_relaxation": {"source": "a calculated one from the Alexandria database", "space_group": "P4/mmm", "cell": {"a": 4.15, "c": 20.544}, "sites": [["Ag", "1a", 0, 0, 0], ["Ag", "2e", 0, 0.5, 0.5], ["Ag", "2g", 0, 0, 0.2069], ["Ag", "2g", 0, 0, 0.4021], ["Ag", "4i", 0, 0.5, 0.1089], ["Ag", "4i", 0, 0.5, 0.3045], ["Al", "2h", 0.5, 0.5, 0.2052], ["Al", "2h", 0.5, 0.5, 0.4022], ["Sn", "1c", 0.5, 0.5, 0]]}}, "values": {"formation_energy_eV_per_atom": -0.003, "energy_above_hull_meV_per_atom": 56, "cohesive_energy_eV_per_atom": 3.04, "band_gap_eV": 0.0, "states_at_fermi_level_per_eV_per_atom": 0.29, "unenhanced_sommerfeld_coefficient_mJ_per_K2_per_mol_of_atoms": 0.67, "density_g_per_cm3": 8.95, "volume_Å3_per_atom": 17.11, "magnetic_order": "none", "formation_energy_with_spin_orbit_eV_per_atom": -0.005, "band_gap_with_spin_orbit_eV": 0.0, "states_at_fermi_level_with_spin_orbit_per_eV_per_atom": 0.29, "dimensions_of_bonding": 3, "is_polar": false, "nearest_neighbours_Å": {"Ag–Al": 2.84, "Ag–Ag": 2.85, "Ag–Sn": 2.91}, "neighbours": {"Ag1": "4 Sn at 2.91 Å and 8 Ag at 3.02 Å [cuboctahedron]", "Ag2 and Ag6": "4 Al at 2.85 to 2.87 Å and 8 Ag at 2.85 to 2.91 Å [cuboctahedron]", "Ag3 and Ag4": "8 Ag at 2.85 to 2.86 Å and 4 Al at 2.91 Å [cuboctahedron]", "Ag5": "2 Al at 2.84 Å, 8 Ag (2 at 2.85, 4 at 2.91 and 2 at 3.02 Å) and 2 Sn at 3.02 Å [cuboctahedron]", "Al1 and Al2": "12 Ag at 2.84 to 2.91 Å [cuboctahedron]", "Sn": "12 Ag (4 at 2.91 and 8 at 3.02 Å) [cuboctahedron]"}, "shortest_distances_of_other_pairs_Å": {"Al–Al": 3.95}, "lowest_mixture_of_other_formulas": [{"formula": "Ag4Al", "space_group": "P2_13", "share_of_atoms": 0.75, "formation_energy_eV_per_atom": -0.062, "structure_is_by_analogy": true}, {"formula": "Ag3Al", "space_group": "R3", "share_of_atoms": 0.2, "formation_energy_eV_per_atom": -0.064, "structure_is_from": "the Materials Project"}, {"formula": "Sn", "share_of_atoms": 0.05}], "energy_above_that_mixture_meV_per_atom": 56}, "notes_on_the_results": {"notes": ["No lower state came from starting with parallel spins."]}, "run_times": {"relaxation_and_ground_state": ["The learned potential PET-MAD, first guess at the structure, which DFT may not use (20 atoms): 12 s on 4 vCPUs (AMD EPYC).", "r²SCAN single point, 4 runs (20 atoms): from 27 s (98 k-points, light settings) to 51 s (98 k-points, spin-polarised, light settings) on 4 vCPUs (Intel Xeon), summing to 2.6 min.", "r²SCAN single point (20 atoms, 676 k-points): 76 s on 16 vCPUs (AMD EPYC).", "r²SCAN relaxation (20 atoms, 128 k-points, 5 steps): 19 s on 16 vCPUs (Intel Xeon).", "r²SCAN single point with band energies (20 atoms, 128 k-points, bands at 96 k-points): 28 s on 16 vCPUs (Intel Xeon).", "r²SCAN single point with density of states (20 atoms, 50 k-points, 400-point k-mesh for the density of states): 16 s on 16 vCPUs (Intel Xeon).", "r²SCAN+SOC single point with density of states (20 atoms, 50 k-points, 400-point k-mesh for the density of states): 50 s on 16 vCPUs (Intel Xeon).", "Together these used 62 vCPU-minutes."]}}